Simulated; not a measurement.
{"formula": "La2RhIrB2N2", "space_group": "P-4m2", "property": "Mössbauer parameters", "of": {"nucleus": "193Ir"}, "method": {"name": "r²SCAN", "program": "dft", "known_error": "These runs use's own PAW data, which differ from the ground state's."}, "notes": ["Spin–orbit coupling is left out, which can move the gradients at and beside Ir. In our tests it moved some heavy elements' by next to nothing, and Bi's in Bi₂Se₃ by over half."], "values": {"sites": {"Ir": {"isomer_shift_mm_per_s": 0.86, "quadrupole_splitting_mm_per_s": 8.56, "Vzz_1e21_V_per_m2": 55.5, "asymmetry": 0, "Vzz_axis": "along c"}}}, "structure": {"cell": {"a": 3.878, "c": 7.523}, "sites": [["La", "2g", 0, 0.5, 0.3273], ["Rh", "1a", 0, 0, 0], ["Ir", "1b", 0.5, 0.5, 0], ["B", "2g", 0, 0.5, 0.856], ["N", "2g", 0, 0.5, 0.6596]], "relaxed_in": "r²SCAN", "starting_structure": "a calculated one from the Open Quantum Materials Database"}, "ground_state": {"method": "r²SCAN", "program": "dft", "energy_above_hull_meV_per_atom": 0, "magnetic_order": "none"}, "notes_on_the_results": {"notes": ["The parameters are for atoms at rest. Velocities are for the γ ray of 73 keV. The splitting has the sign of eQVzz, for the ground level's tabulated quadrupole moment Q of +751 mb (Stone, IAEA, INDC(NDS)-0833, 2021).", "By Löwdin's projections in the DFT code, Ir's d orbitals hold 7.92 electrons, and dxy + dx²−y² − (dxz + dyz)/2 − dz² is −0.22, with z along the axis of Vzz. These counts move charge from anions to cations, so they compare only between sites with like neighbours, and to about 0.03 electron. A positive imbalance makes Vzz more positive, but uneven p orbitals, which aren't counted, often outweigh it.", "The isomer shift is against Ir metal, from the density at the nucleus by a straight line that is fitted to the measured shifts of 7 sites. So few sites make the known error itself unsure, and five of them are complex ions, which we calculated in salts of our own choice."]}, "run_times": {"this_property": ["r²SCAN single point with electric field gradients (8 atoms, 3,388 k-points): 86 s on 4 vCPUs (Intel Xeon).", "r²SCAN single point with electric field gradients on a coarser k-mesh as a check (8 atoms, 1,536 k-points): 46 s on 4 vCPUs (Intel Xeon).", "r²SCAN single point (8 atoms, 810 k-points): 25 s on 4 vCPUs (AMD EPYC).", "Together these used 10 vCPU-minutes."]}}